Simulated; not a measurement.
{"material": "amorphous SiO₂/largely crystalline HfO₂ with an oxide layer of Po, at 10.9×10¹⁴ cations/cm²", "family": "thinner and thicker dipole layers between amorphous silica and largely crystalline hafnia", "design": {"dopant": "Po", "codopant": null, "share": 50, "cations": 12}, "added_cations_1e14_per_cm2": {"Po": 10.88}, "method": "Learned potentials made this structure. NEP89 quenched the two films, and PET-MAD relaxed them, and then, with every mass set to 25 u, melted the middle of the stack at 5000 K, held it at 3200 K for 4.5 ps, cooled it to 1400 K in 9 ps and then to 100 K, and relaxed it. r²SCAN at 500 eV (PAW, Γ point, dipole correction) then relaxed it for up to 12 steps, towards 0.12 eV/Å. Atoms tagged 0 stayed where the potentials put them, and those tagged 2 moved as one body. The undoped stacks' and crystalline oxides' values were calculated beforehand in the DFT code, with the same PAW files. A threshold shift is the vacuum step of a blank, which is the same stack with a layer of HfO₂, less this stack's. The blank's layer has as many cations as this one. What HSE06 adds to the blank is taken from a blank with eight. No cell was tested for whether bonds still join the silica to the hafnia.", "check_against_measurements": "At this dose the method failed its check. With La, Al and Y, mean shifts from the blank were 0.37 V off, where predicting no shift gives 0.29, though the three came out in the measured order. From the stack with no layer, which wasn't the check's zero, they were 0.20 V off. The measured values were interpolated or scaled from other doses, and the other elements and quantities are unchecked at this one. No measured shift was compared for Po.", "limits": "There is no silicon channel, gate metal or fixed charge, and the layer was put at the interface by hand. The potentials have no explicit long-range electrostatics. PET-MAD's energies favour large dipoles more than r²SCAN's do, so it probably exaggerates differences between layers. The slab's free faces can set its gap. The melt's height is fixed by an assumed volume for each oxide, which the added thickness mostly repeats.", "note": "This is one small glass. Its step scatters from glass to glass by 0.6 to 1.2 V, depending on the layer, so only the mean of many is a prediction. A state's shares are as the DFT code divides it among the atoms, and another division would give other shares.", "zero_of_the_shifts": "The blank only adds HfO₂ to HfO₂, which should shift nothing, yet its vacuum step lies 0.41 ± 0.05 V from that of the stack with no layer, for an unknown cause. So the zero of these shifts is unsure by about that much, and those from the blank were mostly more negative than the measured ones.", "threshold_shift_of_all_cells_V": {"mean": -0.994, "standard_error": 0.062, "cells": 125, "mean_from_the_stack_with_no_layer": -0.578}, "r2SCAN": {"vacuum_step_hafnia_less_silica_eV": -0.523, "slab_gap_eV": 2.215, "highest_filled_state_shares": {"Si": 0.0, "O": 0.95, "Hf": 0.05, "Po": 0.01}, "lowest_empty_state_shares": {"Si": 0.01, "O": 0.48, "Hf": 0.01, "Po": 0.5}, "threshold_shift_V": -0.981, "largest_force_left_eV_per_angstrom": 1.21, "dopants": {"Po": {"effective_coordination_number": 3.92, "oxygen_bond_angstrom": 2.101, "share_of_its_oxygens_on_Si": 0.38, "share_of_its_oxygens_on_Hf": 0.51}}, "Si_O_Si_bridges": 39, "oxygens_on_one_Si": 20, "O_O_bonds": 0}, "structure_from_the_learned_potentials": {"cell_angstrom": [10.5, 10.5, 31.0], "elements": "Si O Si O O O O O O Si O O Si O O O Si O O O Si O O O Si O O O O O Si O Si Si Si Si Si Si O O O O O Si Si O O O Si O O Si O Si Si O O Si O Si O O O O Si O O O O O Si O O Hf O O O O O O O O Hf Hf O Hf O O Hf O O O O O O O O O Hf Hf Hf Hf Hf Hf Hf O Hf O O O O O Hf Hf Hf Hf O O O Hf O O O Hf O O O Hf O O O O O Hf Hf O O O O Hf O Hf O O O Po O Po O Po Po O Po Po O O O O Po O O Po O Po O Po O O O Po O O O O O O O O O Po", "tags": "001010011000010001111111000001010000111000110110110101100110010001101110211221221112112121212112221212111221111211212211222211222212122112121221111111111111111111111111111111111111", "positions_angstrom": [[4.132, 8.754, 5.875], [2.688, 8.373, 5.173], [1.437, 9.986, 11.755], [7.721, 10.191, 6.236], [7.286, 8.917, 13.028], [3.812, 10.216, 6.483], [1.936, 1.716, 5.994], [6.946, 2.252, 10.116], [2.305, 10.001, 13.116], [5.612, 3.394, 6.587], [0.353, 2.418, 8.083], [10.269, 0.332, 6.589], [8.254, 7.881, 8.41], [9.769, 2.738, 10.253], [8.756, 3.938, 7.846], [3.432, 5.638, 8.293], [9.342, 2.672, 8.677], [4.552, 1.15, 10.294], [1.815, 6.082, 12.358], [7.052, 4.886, 9.921], [1.796, 4.568, 12.973], [4.932, 3.685, 10.972], [0.201, 8.156, 16.87], [1.23, 6.426, 9.843], [0.407, 1.832, 6.545], [3.043, 1.366, 8.263], [9.001, 9.326, 8.393], [4.945, 4.82, 6.164], [0.233, 7.231, 5.495], [7.113, 6.246, 12.192], [9.237, 6.753, 5.933], [3.267, 7.782, 9.988], [8.638, 3.799, 6.219], [2.546, 6.866, 8.918], [3.883, 5.871, 6.738], [1.753, 7.31, 6.021], [0.763, 6.871, 11.361], [6.635, 1.358, 21.008], [4.924, 9.353, 8.914], [9.83, 2.774, 5.718], [2.514, 5.866, 5.843], [5.71, 3.415, 8.191], [3.323, 4.066, 12.953], [4.596, 3.188, 12.515], [7.04, 8.724, 6.017], [0.742, 3.511, 12.282], [5.257, 1.603, 21.974], [8.46, 1.379, 8.199], [6.103, 3.59, 9.827], [2.309, 10.279, 10.39], [4.424, 7.41, 6.763], [4.567, 8.632, 16.926], [5.634, 8.903, 5.213], [7.024, 6.356, 10.583], [0.589, 2.324, 11.168], [9.16, 6.843, 7.556], [8.917, 5.226, 5.505], [2.971, 1.146, 9.858], [8.129, 7.3, 9.88], [3.354, 1.25, 6.694], [6.888, 8.104, 7.539], [9.803, 6.321, 11.82], [7.098, 3.296, 5.922], [4.581, 2.198, 6.183], [8.854, 0.055, 7.349], [0.794, 8.501, 11.57], [9.94, 6.874, 19.927], [1.863, 7.658, 7.64], [5.62, 7.024, 10.206], [3.264, 3.123, 20.033], [4.74, 8.371, 10.161], [8.114, 7.74, 5.27], [9.132, 1.68, 25.772], [6.821, 4.904, 20.169], [1.042, 5.301, 17.029], [6.323, 1.677, 25.823], [9.133, 5.182, 25.77], [7.738, 0.12, 20.373], [1.393, 3.429, 24.011], [3.888, 8.678, 25.774], [5.31, 8.809, 21.456], [8.027, 5.152, 22.189], [3.425, 0.407, 14.485], [10.427, 10.427, 25.399], [7.401, 6.624, 14.672], [4.05, 3.488, 21.749], [3.883, 1.685, 25.768], [8.723, 4.328, 19.961], [7.76, 1.679, 24.3], [4.993, 7.906, 18.418], [3.924, 6.928, 23.814], [10.463, 1.715, 21.745], [9.139, 8.68, 25.773], [9.892, 1.038, 16.771], [4.835, 9.072, 11.633], [3.88, 5.182, 25.774], [6.322, 5.178, 25.824], [3.918, 3.436, 23.814], [8.901, 7.038, 21.635], [5.177, 6.929, 25.399], [6.44, 8.917, 19.586], [2.512, 5.18, 24.298], [9.717, 3.812, 21.721], [1.412, 7.126, 20.978], [4.64, 6.946, 21.899], [6.643, 3.429, 24.01], [10.43, 6.929, 25.395], [2.744, 0.203, 19.869], [1.302, 4.708, 14.508], [7.839, 1.658, 22.175], [0.493, 3.593, 20.096], [9.169, 3.428, 23.816], [10.311, 5.223, 18.799], [1.586, 1.951, 20.316], [7.76, 5.179, 24.299], [3.942, 10.4, 21.543], [9.172, 10.427, 23.815], [1.073, 5.18, 25.821], [7.069, 10.054, 10.354], [9.405, 10.386, 21.672], [1.073, 1.678, 25.827], [6.329, 8.68, 25.825], [6.646, 10.428, 24.007], [5.172, 3.429, 25.397], [8.773, 6.041, 17.616], [6.598, 2.674, 19.996], [6.648, 6.93, 24.013], [5.18, 10.427, 25.398], [1.396, 10.429, 24.011], [3.923, 10.426, 23.816], [4.259, 1.638, 12.93], [9.173, 6.93, 23.813], [2.69, 1.67, 22.133], [2.515, 8.68, 24.299], [2.509, 1.68, 24.3], [5.574, 5.045, 18.676], [5.423, 5.003, 21.636], [1.399, 6.931, 24.005], [3.616, 6.876, 20.28], [10.423, 3.428, 25.4], [2.914, 5.217, 22.231], [7.764, 8.679, 24.301], [1.079, 8.678, 25.822], [5.92, 3.54, 13.426], [1.665, 5.744, 19.467], [0.839, 2.649, 16.37], [1.875, 1.367, 15.191], [6.782, 2.306, 14.909], [0.03, 0.367, 19.584], [1.291, 6.644, 15.564], [8.699, 5.535, 13.489], [7.991, 3.8, 15.205], [5.822, 7.723, 13.889], [6.189, 0.004, 12.26], [9.858, 6.726, 14.786], [8.049, 8.803, 18.429], [0.106, 5.595, 21.955], [1.659, 8.339, 19.381], [8.61, 7.769, 16.719], [8.019, 8.775, 22.234], [4.823, 1.869, 15.788], [6.072, 0.609, 8.963], [5.17, 9.848, 14.058], [8.83, 1.749, 18.395], [5.753, 8.026, 15.934], [1.363, 9.892, 18.255], [6.996, 1.907, 17.2], [2.056, 2.355, 10.433], [2.82, 8.518, 22.144], [5.064, 1.44, 17.939], [9.667, 3.446, 17.705], [5.583, 9.998, 17.609], [6.988, 6.978, 20.454], [10.477, 8.612, 21.682], [3.317, 7.345, 16.818], [5.439, 0.323, 20.002], [1.776, 1.927, 18.032], [3.514, 9.726, 16.221], [0.401, 0.801, 11.756], [3.642, 5.949, 18.448]]}, "structure_after_r2SCAN": {"cell_angstrom": [10.5, 10.5, 31.0], "elements": "Si O Si O O O O O O Si O O Si O O O Si O O O Si O O O Si O O O O O Si O Si Si Si Si Si Si O O O O O Si Si O O O Si O O Si O Si Si O O Si O Si O O O O Si O O O O O Si O O Hf O O O O O O O O Hf Hf O Hf O O Hf O O O O O O O O O Hf Hf Hf Hf Hf Hf Hf O Hf O O O O O Hf Hf Hf Hf O O O Hf O O O Hf O O O Hf O O O O O Hf Hf O O O O Hf O Hf O O O Po O Po O Po Po O Po Po O O O O Po O O Po O Po O Po O O O Po O O O O O O O O O Po", "tags": "001010011000010001111111000001010000111000110110110101100110010001101110211221221112112121212112221212111221111211212211222211222212122112121221111111111111111111111111111111111111", "positions_angstrom": [[4.132, 8.754, 5.875], [2.688, 8.373, 5.173], [1.412, 10.134, 11.796], [7.721, 10.191, 6.236], [7.115, 9.057, 13.192], [3.812, 10.216, 6.483], [1.936, 1.716, 5.994], [6.931, 2.348, 10.155], [2.236, 10.127, 13.178], [5.612, 3.394, 6.587], [0.353, 2.418, 8.083], [10.269, 0.332, 6.589], [8.254, 7.881, 8.41], [9.767, 2.816, 10.246], [8.756, 3.938, 7.846], [3.432, 5.638, 8.293], [9.342, 2.672, 8.677], [4.548, 1.234, 10.303], [1.882, 6.358, 12.221], [7.02, 4.967, 9.925], [1.754, 4.882, 12.904], [4.846, 3.817, 10.893], [0.201, 8.789, 16.534], [1.186, 6.494, 9.776], [0.407, 1.832, 6.545], [3.043, 1.366, 8.263], [9.001, 9.326, 8.393], [4.945, 4.82, 6.164], [0.233, 7.231, 5.495], [7.074, 6.382, 12.212], [9.237, 6.753, 5.933], [3.238, 7.842, 9.948], [8.638, 3.799, 6.219], [2.546, 6.866, 8.918], [3.883, 5.871, 6.738], [1.753, 7.31, 6.021], [0.732, 7.048, 11.257], [6.429, 2.152, 20.652], [4.959, 9.432, 8.948], [9.83, 2.774, 5.718], [2.514, 5.866, 5.843], [5.71, 3.415, 8.191], [3.282, 4.346, 12.952], [4.51, 3.421, 12.463], [7.04, 8.724, 6.017], [0.788, 3.721, 12.227], [5.075, 2.333, 21.617], [8.46, 1.379, 8.199], [6.079, 3.67, 9.822], [2.313, 10.4, 10.447], [4.424, 7.41, 6.763], [4.784, 9.4, 16.833], [5.634, 8.903, 5.213], [6.985, 6.433, 10.606], [0.61, 2.488, 11.163], [9.16, 6.843, 7.556], [8.917, 5.226, 5.505], [2.968, 1.244, 9.867], [8.101, 7.361, 9.893], [3.354, 1.25, 6.694], [6.888, 8.104, 7.539], [9.826, 6.427, 11.714], [7.098, 3.296, 5.922], [4.581, 2.198, 6.183], [8.854, 0.055, 7.349], [0.727, 8.676, 11.51], [9.8, 7.347, 19.59], [1.863, 7.658, 7.64], [5.584, 7.078, 10.184], [2.973, 3.684, 19.627], [4.708, 8.421, 10.16], [8.114, 7.74, 5.27], [8.926, 2.361, 25.355], [6.53, 5.543, 19.745], [1.077, 6.14, 16.804], [6.117, 2.358, 25.405], [8.927, 5.863, 25.353], [7.544, 0.926, 20.145], [1.187, 4.109, 23.594], [3.683, 9.359, 25.356], [5.204, 9.467, 21.32], [7.796, 5.761, 21.719], [3.34, 0.821, 14.433], [10.222, 11.108, 24.982], [7.313, 6.76, 14.797], [3.777, 4.069, 21.333], [3.678, 2.366, 25.351], [8.352, 4.737, 19.427], [7.555, 2.36, 23.882], [4.907, 8.88, 18.386], [3.718, 7.608, 23.396], [10.264, 2.278, 21.427], [8.933, 9.361, 25.356], [9.437, 1.719, 16.5], [4.767, 9.084, 11.656], [3.674, 5.863, 25.357], [6.116, 5.859, 25.406], [3.712, 4.116, 23.396], [8.772, 7.58, 21.258], [4.972, 7.61, 24.982], [6.47, 9.653, 19.571], [2.306, 5.861, 23.88], [9.328, 4.238, 21.324], [1.352, 7.477, 20.814], [4.678, 7.547, 21.576], [6.438, 4.11, 23.593], [10.224, 7.61, 24.978], [2.52, 0.736, 19.574], [1.105, 5.208, 14.342], [7.616, 2.812, 21.683], [0.086, 4.024, 19.627], [8.964, 4.108, 23.399], [10.261, 5.784, 18.437], [1.343, 2.497, 19.939], [7.554, 5.86, 23.882], [3.741, 10.959, 21.236], [8.966, 11.108, 23.398], [0.868, 5.86, 25.403], [7.053, 10.163, 10.481], [9.398, 10.859, 21.233], [0.867, 2.359, 25.409], [6.124, 9.361, 25.408], [6.441, 11.109, 23.59], [4.967, 4.11, 24.98], [8.678, 6.665, 17.304], [6.227, 3.265, 19.431], [6.442, 7.611, 23.595], [4.974, 11.108, 24.98], [1.191, 11.11, 23.594], [3.717, 11.106, 23.399], [4.056, 1.891, 12.821], [8.967, 7.611, 23.396], [2.487, 2.313, 21.744], [2.31, 9.361, 23.882], [2.303, 2.36, 23.883], [5.16, 5.779, 18.323], [5.212, 5.507, 21.241], [1.193, 7.612, 23.588], [3.528, 7.511, 20.056], [10.218, 4.108, 24.982], [2.648, 5.929, 21.818], [7.559, 9.36, 23.883], [0.874, 9.358, 25.405], [5.894, 3.693, 13.288], [1.6, 6.111, 19.3], [0.497, 2.946, 16.007], [1.621, 1.53, 15.065], [6.83, 2.539, 14.759], [-0.129, 0.741, 19.401], [1.151, 7.319, 15.244], [8.701, 5.861, 13.488], [8.279, 3.881, 14.605], [5.742, 7.892, 14.149], [5.985, 0.044, 12.308], [9.759, 7.378, 14.513], [8.124, 9.242, 18.466], [-0.14, 6.043, 21.6], [1.618, 8.646, 19.014], [8.545, 8.479, 16.625], [7.87, 9.409, 21.678], [4.804, 2.32, 15.444], [6.092, 0.67, 9.069], [4.883, 10.025, 14.087], [8.503, 2.817, 18.137], [6.099, 8.732, 15.982], [1.216, 10.334, 18.119], [6.811, 2.978, 16.895], [2.051, 2.479, 10.383], [2.605, 9.252, 21.776], [4.901, 1.862, 17.611], [9.507, 4.243, 17.152], [6.167, 10.785, 17.335], [6.63, 7.546, 20.254], [10.382, 9.086, 21.364], [3.662, 8.245, 16.253], [5.18, 0.894, 19.712], [1.385, 2.411, 17.743], [3.765, 10.783, 16.61], [0.414, 0.985, 11.794], [3.383, 6.877, 18.138]]}, "run_times": ["melt and quench of 2 cells with the learned potential PET-MAD, 64 runs (180 atoms): 2,282 to 5,614 s each on 4 vCPUs (AMD EPYC, Intel Xeon).", "r²SCAN relaxation, 125 runs (180 atoms): 620 to 2,383 s each on 16 vCPUs (AMD EPYC, Intel Xeon).", "HSE06 single point, 4 runs (180 atoms): 995 to 1,113 s each on 16 vCPUs (AMD EPYC)."]}